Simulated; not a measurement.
{"formula": "HfTiO4", "space_group": "P-1", "property": "point defect", "of": {"defect": "Cl on O's site", "site": ["O", "2i", 0.218, 0.0831, 0.8826]}, "method": {"name": "HSE06 supercell at one k-point, with the atoms relaxed from where r²SCAN left them after a search in PBEsol, and corrected for its size, with r²SCAN's changes of energy in a larger supercell of 192 atoms", "program": "VASP 6.6.1, with our DFT code for the band gap and the permittivities, and pydefect 0.10.1 for the correction", "known_error": "Twenty donors' levels were 0.13 eV from measured ones on average, but the eight deeper than 0.1 eV were 0.3 off and the worst 1.2; those tests had no larger supercell and no relaxation in the hybrid."}, "notes": ["Only the nearest neighbours are listed, so longer bonds may be left out. An element's sites are numbered in the order in which the structure lists them.", "In such a compound of Ti, HSE06's gap may be too wide as well as too narrow, and the levels' depths err with it.", "The remaining notes are on the crystal's structure and ground state.", "In a wide-gap oxide of Ti, V, Nb, Ta, Mo or W, the gap in r²SCAN is typically 0 to 15% below the measured edge of absorption, by our tests."], "caution": "Some of these results are doubtful; see the notes after them.", "structure": {"cell": {"a": 4.88, "b": 5.021, "c": 5.354, "alpha": 94.65, "beta": 92.22, "gamma": 94.22}, "sites": [["Hf", "2i", 0.0248, 0.2801, 0.2184], ["Ti", "2i", 0.473, 0.2427, 0.6911], ["O", "2i", 0.218, 0.0831, 0.8826], ["O", "2i", 0.2474, 0.5915, 0.0779], ["O", "2i", 0.2557, 0.524, 0.5628], ["O", "2i", 0.291, 0.0434, 0.3849]], "relaxed_in": "r²SCAN", "starting_structure": "an ordered model of a disordered alloy, made by putting other elements into a structure from the Materials Project or the Crystallography Open Database and relaxing it with the learned potential PET-OMat"}, "values": {"host_band_gap_eV": 4.95, "stable_charges": [1, 0], "transition_levels": [{"charges": "+1/0", "above_valence_band_eV": 3.84, "below_conduction_band_eV": 1.12}], "capture_of_a_carrier": {"charge_before": 0, "captures": "hole", "zero_phonon_line_eV": 3.84, "relaxation_energy_eV": 0.88, "mean_phonon_energy_meV": 78, "huang_rhys_factor": 11.2, "classical_barrier_to_nonradiative_capture_eV": 2.49, "emission_peak_if_radiative_eV": 2.96, "emission_width_at_300_K_eV": 0.65}}, "ground_state": {"method": "r²SCAN", "program": "our DFT code", "energy_above_hull_meV_per_atom": 16, "magnetic_order": "none"}, "notes_on_the_results": {"notes": ["Charges from +1 to −1 were calculated, in a supercell of 96 atoms whose images lie 10.7 Å apart. There, at one mean-value k-point, away from Γ, VASP relaxed 35 defect structures with PBEsol, and then, with r²SCAN, the best at each charge that the defect held. A relaxation stops, often at its first step in the second functional, once it is predicted to gain under 4 meV more in the first or 8 meV in the second, and that gain is counted. One that runs out of steps may have up to 50 meV left. The size correction (after Kumagai and Oba) uses a static permittivity of 18 to 30 by axis. Each of three sites of O had its own search through the charges. The numbers here are for the site O1, on which the defect costs least in r²SCAN, to within 0.05 eV, at a charge of 0. Of the four sites that O has, only three were calculated.", "VASP then relaxed the perfect cell and two of the defect's structures in HSE06, on the same lattice. The perfect cell's atoms moved by up to 0.02 Å, which gained 0.07 eV, and the defect's structures were given the same moves beforehand. The valence-band top is the perfect cell's highest level, moved by r²SCAN's step from its k-point to the true top. The gap of 4.95 eV is HSE06's by our DFT code on r²SCAN's structure, plus the 0.04 eV by which relaxing widened it at the cell's k-point. These values leave out spin–orbit coupling, which hardly changes the ground state's gap.", "With r²SCAN, VASP also relaxed the states that are stable or nearly so in a larger supercell, of 192 atoms whose images lie 13.5 Å apart, and corrected them likewise. That changed their energies by −0.04 eV at +1 and −0.09 eV at 0. HSE06 wasn't run in that cell, and its energies at those charges are given the same changes.", "As the Fermi level rises through the gap, the defect's charge goes from +1 to 0. (+1/0) lies 3.84 eV above the valence-band top and 1.12 eV below the conduction-band bottom. No negative state was found to be stable in the gap.", "Counting from the valence-band top, the study from r²SCAN's energies, in HSE06's gap of 4.91 eV on r²SCAN's structure, has (+1/0) at 3.99 eV.", "At a charge of +1, it has 1 Ti at 2.31 Å, 2 Hf at 2.44 to 2.53 Å and 4 O at 2.71 to 2.77 Å, where O had 1 Ti at 1.81 Å, 2 Hf at 2.12 to 2.26 Å and 4 O at 2.64 to 2.78 Å. At a charge of 0, with one unpaired electron and 90% of the atoms' spin on one Ti, it has 1 Ti at 2.27 Å, 2 Hf at 2.42 to 2.52 Å and 3 O at 2.71 to 2.75 Å, where O had 1 Ti at 1.81 Å, 2 Hf at 2.12 to 2.26 Å and 3 O at 2.68 to 2.78 Å.", "The defect's own relaxation in HSE06 gained 0.02 eV at +1 and 0.06 eV at 0.", "At a charge of 0 the defect can capture a hole from the valence-band top, which frees 3.84 eV. The atoms then move, by 1.6 amu^½ Å in mass-weighted distance, and give 0.88 eV to phonons, so the emission peaks at 2.96 eV. Of that relaxation, 0.28 eV is the correction for the cell's size, mostly for the ions' polarisation beyond it. The motion and its forces are only those within the cell. By the forces that set off that motion, the phonons' mean energy is 78 meV, and so the Huang–Rhys factor is 11. That makes the band 0.62 eV wide at half its height in the cold, and 0.65 eV at 300 K. The two states' parabolas cross 2.5 eV up, which is the classical barrier to capture without light. Any error in HSE06's gap passes into these energies. Stiff modes rule the phonons' mean energy, so the Huang–Rhys factor is a lower bound. In our one test, HSE06 put the emission of C in GaN 0.6 eV too low.", "At a charge of −1 the extra electrons spread widely from each of the search's usual starting structures that settled in PBEsol, whose conduction band lies too low. A DX centre isn't ruled out.", "The levels on the other sites are only for information, and are from r²SCAN's energies in the first supercell, counted from HSE06's valence-band top. On O3 it costs 0.49 eV more in mid-gap, and has (+1/0) at 4.08 eV. On O4 it costs 0.67 eV more in mid-gap, and has (+1/0) at 4.00 eV."]}, "run_times": {"this_property": ["Our DFT code, r²SCAN single point (12 atoms, 80 k-points): 9 s on 4 vCPUs (Intel Xeon 6975P-C).", "Our DFT code, HSE06 single point with band energies (12 atoms, 48 k-points, bands at 8 k-points): 93 s on 16 vCPUs (AMD EPYC).", "Our DFT code, r²SCAN single point with band energies (12 atoms, 160 k-points, bands at 4 k-points): 17 s on 4 vCPUs (Intel Xeon 6975P-C).", "Our DFT code, r²SCAN DFPT Γ-point phonons, permittivity and Born charges with their ground state (12 atoms, 80 k-points, further k-points of its own for the field's response): 1.7 min on 4 vCPUs (Intel Xeon Platinum 8488C).", "pydefect, finite-size charge corrections, 42 runs: 2 to 3 s each on 4 vCPUs, summing to 90 s.", "Its runs, timed or not, include those on the perfect crystal, and the semilocal search for the defect's structures."]}}